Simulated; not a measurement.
{"formula": "BaHoCo4O7", "space_group": "Cmc2_1", "property": "relaxed structure and formation energy", "method": {"name": "r²SCAN+U (U = 2.3 eV on Co)", "program": "our DFT code", "known_error": "On oxides and halides with a U in our tests, it missed measured formation enthalpies by 0.03 eV per atom and volumes by 1% on average. Its competing phases and elements may have used any of our builds. Put on one zero, their energies agreed within 0.13 meV per atom in nine of ten, but about one magnetic run in fifty ended in another state."}, "notes": ["A learned potential took the relaxation's first steps, and DFT finished it. No distortion of lower symmetry was looked for, except any that an order of spins or orbitals brings, so the crystal may be unstable against one.", "The hull is built from a list of measured and predicted phases of these elements, in the same method. Most of those were relaxed by a learned potential and then loosely by DFT, which in a few left the potential's cell as it was.", "The energies of the metals with a U, and of O₂, F₂ and Cl₂, each have a shift that is fitted to measured formation enthalpies.", "A label such as Co1 counts that element's sites, in the structure's order.", "The formation energy is relative to bcc Ba, hcp Ho (taken without spin, though weak 5d moments would lower that metal by about 20 meV per atom in r²SCAN with 4f frozen), Co's fitted energy and O₂'s fitted energy.", "Ho is calculated as trivalent, with its 4f electrons held in the core, so their moment and levels are left out. Its PAW file is pslibrary's, regenerated with an added f projector that was set by agreement with VASP.", "Holding 4f in the core leaves false steps in formation energy from one lanthanide to the next. In our tests against measurement, and relative to La₂O₃, the sesquioxides in plain r²SCAN are bound too weakly by 0.4 eV for each Pr, 0.25 for Nd and 0.1 for Sm, and too strongly by up to 0.1 for Tb to Er and 0.2 for Tm. Gd's and Lu's, with 4f in the valence, are 0.15 and 0.2 too weak on that scale. The steps are smaller in alloys. The energy above the hull mostly cancels these steps. A frozen 4f shell overstates the lanthanides' contraction. In our r²SCAN tests against measured cells, insulators' volumes were typically 2% too large with Pr or Nd and 1 to 2% too small with Dy to Tm, against 0.5% too large with Y, La or Lu.", "Its gap is called direct or indirect in the zone of the magnetic cell, which is twice as large as the crystal's primitive cell and folds its bands.", "In our tests on oxides, the gap in r²SCAN with a U missed measured ones by 0.5 eV on average, and was about as often too wide as too narrow.", "r²SCAN+U can choose the wrong magnetic order, or give one to a crystal that really has none.", "With a U, an order of the d orbitals can distort a crystal far more than it really does."], "caution": "Some of these results are doubtful; see the notes after them.", "structure": {"cell": {"a": 6.321, "b": 10.917, "c": 10.273}, "sites": [["Ba", "4a", 0, 0.1819, 0], ["Ho", "4a", 0, 0.1539, 0.3688], ["Co", "4a", 0, 0.3405, 0.6764], ["Co", "4a", 0, 0.4987, 0.4384], ["Co", "8b", 0.2454, 0.0977, 0.6914], ["O", "4a", 0, 0.0311, 0.7809], ["O", "4a", 0, 0.3348, 0.4848], ["O", "4a", 0, 0.4924, 0.2552], ["O", "8b", 0.2311, 0.4117, 0.0008], ["O", "8b", 0.2346, 0.2287, 0.2307]], "relaxed_in": "r²SCAN+U (U = 2.3 eV on Co)", "before_relaxation": {"source": "a calculated one from the Materials Project", "space_group": "P6_3mc", "cell": {"a": 6.383, "c": 10.405}, "sites": [["Ba", "2b", "1/3", "2/3", 0], ["Ho", "2b", "1/3", "2/3", 0.3963], ["Co", "2a", 0, 0, 0.4616], ["Co", "6c", 0.1695, 0.8305, 0.7065], ["O", "2a", 0, 0, 0.2631], ["O", "6c", 0.1678, 0.8322, 0.5219], ["O", "6c", 0.492, 0.508, 0.7792]]}}, "values": {"formation_energy_eV_per_atom": -2.057, "energy_above_hull_meV_per_atom": 9, "band_gap_eV": 1.06, "gap_is_direct": false, "least_direct_gap_eV": 1.08, "density_g_per_cm3": 6.09, "volume_Å3_per_atom": 13.63, "magnetic_order_without_4f_moments": "antiferromagnetic", "kind_of_order_is_decided_in_this_method": true, "net_moment_without_4f_moments_μB_per_formula_unit": 0.0, "dimensions_of_bonding": 3, "is_polar": true, "nearest_neighbours_Å": {"Co–O": 1.85, "Ho–O": 2.21, "Ba–O": 2.79}, "neighbours": {"Ba": "11 O at 2.79 to 3.41 Å [1 more O at 3.71 Å]", "Ho": "6 O (3 at 2.21, 2 at 2.29 and 1 at 2.31 Å) [HoO₆ octahedron, angles 84 to 96°]", "Co1 and Co3": "4 O at 1.92 to 2.00 Å [CoO₄ tetrahedron, angles 104 to 121°]", "Co2": "4 O (1 at 1.85, 2 at 1.87 and 1 at 1.88 Å) [CoO₄ tetrahedron, angles 103 to 115°]", "O1": "2 Co at 1.94 Å (106° apart), 1 Ho at 2.21 Å and 1 Ba at 2.79 Å", "O2": "2 Co at 1.85 and 1.97 Å (103° apart), 1 Ho at 2.31 Å and 2 Ba at 3.17 Å", "O3": "4 Co (1 at 1.88 and 3 at 2.00 Å)", "O4 and O5": "2 Co at 1.87 to 1.97 Å (105 to 115° apart), 1 Ho at 2.21 to 2.29 Å and 2 Ba (1 at 2.84 to 2.90 and 1 at 3.38 to 3.41 Å)"}, "shortest_distances_of_other_pairs_Å": {"Co–Co": 2.99, "Ba–Co": 3.5, "Ho–Co": 3.64, "Ba–Ho": 3.8}, "lowest_mixture_of_other_formulas": [{"formula": "BaHo2CoO5", "space_group": "Pnma", "share_of_atoms": 0.346, "formation_energy_eV_per_atom": -3.197, "structure_is_from": "the Materials Project"}, {"formula": "CoO", "space_group": "P6_3mc", "share_of_atoms": 0.321, "formation_energy_eV_per_atom": -1.233, "structure_is_from": "the Materials Project"}, {"formula": "Co3O4", "space_group": "Fd-3m", "share_of_atoms": 0.179, "formation_energy_eV_per_atom": -1.309, "structure_is_from": "the Materials Project"}, {"formula": "Ba6Co5O13", "space_group": "C2", "share_of_atoms": 0.154, "formation_energy_eV_per_atom": -2.142, "structure_is_from": "our own calculations"}], "energy_above_that_mixture_meV_per_atom": 9}, "notes_on_the_results": {"notes": ["The crystal's relaxation began in space group P6_3mc with 26 atoms in the primitive cell, and didn't keep that symmetry.", "Through its 11 O, Ba shares faces with 3 Ho, edges with 1 Ho and 10 Co, and corners with 10 Ba and 2 Co. Through its 6 O, Ho shares faces with 3 Ba, an edge with 1 Ba, and corners with 12 Co. Through their 4 O, Co1 and Co2 each share edges with 3 Ba, and corners with 3 Ho and 6 Co (Co–O–Co 103 to 115°). Through its 4 O, Co3 shares edges with 2 Ba, and corners with 1 Ba, 3 Ho and 6 Co (Co–O–Co 105 to 115°).", "The CoO in the mixture lies 4 meV per atom below its usual form, which is in space group Fm-3m (COD 1533087).", "Another structure of this formula, one from the Materials Project in space group Cc, lies 3 meV per atom below the crystal, which counts as a tie, and has nearly the same volume.", "Occupations of the d shells' natural orbitals, out of 1 for each spin, with U = 2.3 eV on Co: Co2, majority 1.00 × 2, 0.99 × 3 and minority 1.00, 0.32, 0.30, 0.23, 0.18; Co1, majority 1.00, 0.99 × 2, 0.98, 0.97 and minority 0.99 × 2, 0.14, 0.12, 0.10; Co3, majority 1.00, 0.99 × 3, 0.98 and minority 0.99 × 2, 0.13, 0.11 × 2.", "The electrons with a U may settle in several states, and this is the lowest that a search found in this cell. The orbitals with a U have less symmetry than the starting structure, and the atoms were free to follow."]}, "run_times": {"relaxation_and_ground_state": ["The learned potential PET-OMat, first guess at the structure, which DFT may not use (26 atoms): 8 s on 4 vCPUs (AMD EPYC).", "Our DFT code, r²SCAN+U single point (26 atoms, 48 k-points, spin-polarised): 1.8 min on 4 vCPUs (AMD EPYC).", "Our DFT code, r²SCAN+U search for the lowest filling of the orbitals, 3 runs (spin-polarised, light settings): from 3.2 min (52 atoms, 4 k-points) to 29 min (26 atoms, 18 k-points) on 4 vCPUs (AMD EPYC), summing to 37 min.", "Our DFT code, r²SCAN+U single point, 10 runs (26 atoms): from 25 s (32 k-points, light settings) to 80 s (48 k-points, spin-polarised) on 4 vCPUs (AMD EPYC), summing to 9.0 min.", "Our DFT code, r²SCAN+U single point, 59 runs (spin-polarised): from 12 s (26 atoms, 32 k-points, light settings) to 1.8 min (52 atoms, 54 k-points) on 16 vCPUs (AMD EPYC), summing to 26 min.", "Our DFT code, r²SCAN+U relaxation, 5 runs (spin-polarised): from 45 s (26 atoms, 32 k-points, 8 steps) to 92 s (26 atoms, 75 k-points, 7 steps) on 16 vCPUs (AMD EPYC), summing to 5.5 min.", "Our DFT code, r²SCAN+U single point with band energies, 2 runs (52 atoms, 54 k-points, spin-polarised): 1.9 min (bands at 26 k-points) and 3.6 min (bands at 56 k-points) on 16 vCPUs (AMD EPYC).", "Together these used 13 vCPU-hours."]}}